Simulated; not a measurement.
{"formula": "AgBiOTe", "space_group": "P4/nmm", "property": "spin–orbit splittings at the band edges", "method": {"name": "r²SCAN with spin–orbit coupling", "program": "dft", "known_error": "In our tests on 11 semiconductors with no atom heavier than tellurium, r²SCAN's split-off energies were typically 5% under the measured ones (in Carrier and Wei, arXiv:cond-mat/0403409), while its gaps are usually too narrow, and its spin splittings have had only one test against measurement (Sakano et al., arXiv:1205.3005)."}, "notes": ["The bands, and so the gap, were made self-consistent with spin–orbit coupling, with no atom moved.", "The crystal has an inversion, which with time reversal keeps every level twofold, so no band's spins are split.", "Coordinates of k are in the reciprocal axes of the conventional cell.", "The remaining notes are on the crystal's structure and ground state.", "The ground state's two gaps alone don't show whether spin–orbit coupling has inverted the bands.", "r²SCAN puts Cu's and Ag's filled d levels too high, so such a compound's gap is typically 0.6 to 1.1 eV too narrow, and can close.", "With spin–orbit coupling a gap in r²SCAN is usually too narrow, unless the bands are inverted, so it needn't be nearer the real one than the gap without."], "caution": "Some of these results are doubtful; see the notes after them.", "structure": {"origin_choice": 2, "cell": {"a": 4.094, "c": 10.139}, "sites": [["Ag", "2a", 0.75, 0.25, 0], ["Bi", "2c", 0.25, 0.25, 0.3823], ["O", "2b", 0.75, 0.25, 0.5], ["Te", "2c", 0.25, 0.25, 0.7968]], "relaxed_in": "r²SCAN", "starting_structure": "a calculated one, made by putting other elements into a structure from the Materials Project or the Crystallography Open Database and relaxing it with the learned potential PET-OMat"}, "values": {"r²SCAN_gap_without_the_coupling_eV": 0.33, "r²SCAN_gap_with_the_coupling_eV": 0.15, "valence_top_at": "near k = (0.38, 0, 0.5)", "conduction_bottom_at": "Γ", "valence_spin_splitting_meV": 0, "valence_spin_splitting_coefficient_α_eV_Å": 0, "conduction_spin_splitting_meV": 0, "conduction_spin_splitting_coefficient_α_eV_Å": 0}, "ground_state": {"method": "r²SCAN", "program": "dft", "energy_above_hull_meV_per_atom": 13, "magnetic_order": "none"}, "notes_on_the_results": {"notes": ["In so narrow a gap the coupling may have inverted the bands, which this calculation doesn't check.", "Without the coupling, neither edge is a threefold level that lies clear of the other bands, so no split-off energy is given."]}, "run_times": {"this_property": ["r²SCAN+SOC single point with band energies (8 atoms, 100 k-points, with a search for the band edges over many further k-points): 11 s on 16 vCPUs (AMD EPYC)."]}}